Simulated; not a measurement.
{"formula": "Y6MgZn2", "space_group": "Immm", "property": "Bader charges", "method": {"name": "r²SCAN, with Bader's analysis of the density", "program": "our DFT code", "known_error": "In our tests on over 100 crystals, our DFT code's and VASP's mean charges of an element differed by 0.01 e in the median, and by about 0.3 e at most, in perchlorates, where our DFT code's match a calculation with all the electrons."}, "notes": ["Sites are numbered by element in the order of the structure's list, and are given only where an element's atoms differ by 0.05 e or more.", "A Bader charge is not an oxidation state: in a salt it's usually smaller, and in an alloy it also counts how the atoms share the space.", "Our own script averages the atoms' charges, and gives any maximum of the density on a bond between two like atoms of a non-metal or metalloid to those atoms.", "Electrons between the atoms, as in an electride, count as an atom's unless the density has a maximum there."], "values": {"mean_charges_e": {"Y": 0.94, "Mg": -1.66, "Zn": -1.99}, "charges_of_unlike_sites_e": {"Y1": 1.09, "Y2": 0.59, "Y3": 1.14, "Mg1": -1.49, "Mg2": -1.83}, "mean_basin_volumes_Å3": {"Y": 24.7, "Mg": 39.3, "Zn": 32.0}}, "structure": {"cell": {"a": 9.785, "b": 9.956, "c": 10.324}, "sites": [["Y", "8l", 0, 0.2899, 0.3163], ["Y", "8m", 0.2053, 0, 0.2389], ["Y", "8n", 0.1835, 0.2774, 0], ["Mg", "2a", 0, 0, 0], ["Mg", "2c", 0.5, 0.5, 0], ["Zn", "4e", 0.364, 0, 0], ["Zn", "4j", 0.5, 0, 0.3785]], "relaxed_in": "r²SCAN", "starting_structure": "a calculated one from the Alexandria database"}, "ground_state": {"method": "r²SCAN", "program": "our DFT code", "energy_above_hull_meV_per_atom": 39, "magnetic_order": "none"}, "run_times": {"this_property": ["Our DFT code, r²SCAN single point with Bader charges (18 atoms, 192 k-points): 31 s on 16 vCPUs (Intel Xeon)."]}}